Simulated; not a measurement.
{"formula": "NdGa", "space_group": "Cmcm", "property": "orbital make-up of the electronic states", "method": {"name": "r²SCAN, with Löwdin's projections of the states", "program": "our DFT code", "known_error": "In our tests on 61 crystals, our DFT code and VASP agreed within 0.05 eV on a centre and 1 point on a share nine times in ten, but another choice of orbitals often changes a share by 10 to 60% of itself, and typically moves a centre by 0.1 eV, or by 0.3 for an early metal's d and 0.7 for a metal's p."}, "notes": ["Our DFT code projects the states on free atoms' orbitals, made orthogonal by Löwdin's method, and our own script averages over energy, so counts and shares are approximate.", "A shell's centre is the mean energy of the middle 80% of its filled states, over all its element's atoms, and its marks are the means around their 10% and 90% points. Its count includes its share of the bonds, so a formally empty shell has one too.", "Energies are from the Fermi level, and states are counted down to −17 eV. A shell may have gaps between its marks, so its centre is a mean and needn't be a level. Weight in a distant band can pull a mark far out, and the centre too.", "Densities of states are of both spins, and are converged to about 5%, except beside narrow peaks and in dips. Those at the Fermi level are averaged over about 0.1 eV, so beside a steep edge they take in its tail.", "The rest of the states lies in shells that aren't named, such as most elements' outer s, or in no orbital, as between the atoms. Most metals' empty p shells aren't projected on, so their neighbours' counts and shares take in part of that weight.", "The d shell of Nd is wide enough to take in part of the neighbours' states, so its weight in the filled states and at the Fermi level can be too high.", "The remaining notes are on the crystal's structure and ground state.", "Nd is calculated as trivalent, with its 4f electrons held in the core, so their moment and levels are left out. Its PAW file is pslibrary's, regenerated with an added f projector that was set by agreement with VASP."], "caution": "The crystal's structure or ground state is in some doubt; see the notes after the results.", "structure": {"cell": {"a": 4.476, "b": 11.261, "c": 4.186}, "sites": [["Nd", "4c", 0, 0.1401, 0.25], ["Ga", "4c", 0, 0.4302, 0.25]], "relaxed_in": "r²SCAN", "starting_structure": "a measured one from the Crystallography Open Database"}, "values": {"filled_shells": {"Nd 5d": {"electrons_per_atom": 2.0, "centre_eV": -1.32, "lower_mark_eV": -5.3, "upper_mark_eV": -0.2}, "Ga 4s": {"electrons_per_atom": 1.1, "centre_eV": -5.9, "lower_mark_eV": -7.7, "upper_mark_eV": -3.1}, "Ga 4p": {"electrons_per_atom": 2.3, "centre_eV": -1.5, "lower_mark_eV": -5.1, "upper_mark_eV": -0.3}}, "states_at_the_fermi_level_per_eV_per_atom": 0.78, "mean_states_per_eV_per_atom_in_ranges_from_the_fermi_level": {"−1.5 to 0 eV": 0.97, "−0.3 to 0 eV": 0.96, "0 to 0.3 eV": 0.62, "0 to 1.5 eV": 0.59}, "shares_at_the_fermi_level_percent": {"Nd 5d": 66, "Ga 4p": 28, "Ga 4s": 1, "the rest": 5}, "states_at_the_fermi_level_per_eV_per_atom_of_its_element": {"Nd 5d": 1.03, "Ga 4s": 0.01, "Ga 4p": 0.44}}, "ground_state": {"method": "r²SCAN", "program": "our DFT code", "energy_above_hull_meV_per_atom": 0, "magnetic_order_without_4f_moments": "ferromagnetic"}, "notes_on_the_results": {"notes": ["Within 1.5 eV of the Fermi level the density of states, per eV and atom and averaged over about 0.1 eV, is highest (1.52) at −0.50 eV. It stays above half of that from −0.93 to +0.03 eV. Within 1.5 eV of the Fermi level it is lowest (0.38) at the upper end of that range.", "The remaining notes are on the crystal's structure and ground state.", "DFT often gives a metal weak moments, outside its 4f shells, that the real one lacks, so this one's may not be real."]}, "run_times": {"this_property": ["Our DFT code, r²SCAN single point with density of states (4 atoms, 9×9×9 k-mesh, 16×16×16 k-mesh for the density of states, spin-polarised): 40 s on 16 vCPUs (AMD EPYC)."]}}